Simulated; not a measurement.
{"formula": "ZrNiPdAl5", "space_group": "I4mm", "property": "plasma frequency and Fermi velocity", "method": {"name": "r²SCAN", "program": "The DFT code and BoltzTraP2 26.3.1", "known_error": "In our tests on 28 metals, its plasma frequencies missed the measured ones by 13% in the median and were mostly too high, most of all in the magnets Fe and FeSn, at 1.7 and 2.6 times the measured."}, "notes": ["BoltzTraP2 interpolated the bands from 387 irreducible k-points. The sums over the Fermi surface are at 300 K, without spin–orbit coupling. The plasma frequency is Drude's, unscreened. All electrons are taken to have one mean free path λ, which isn't calculated. Correlations that make electrons heavier are left out."], "values": {"plasma_frequency_eV": 3.88, "rms_fermi_velocity_1e5_m_per_s": 6.3, "resistivity_times_mean_free_path_1e-16_ohm_m2": 21.6, "lowest_plasma_frequency_eV": 2.57, "highest_plasma_frequency_eV": 4.39, "resistivity_times_mean_free_path_along_best_axis_1e-16_ohm_m2": 17.1, "resistivity_times_mean_free_path_along_worst_axis_1e-16_ohm_m2": 45.8}, "structure": {"cell": {"a": 4.051, "c": 14.771}, "sites": [["Zr", "2a", 0, 0, 0], ["Ni", "2a", 0, 0, 0.2347], ["Pd", "2a", 0, 0, 0.7585], ["Al", "2a", 0, 0, 0.4973], ["Al", "4b", 0, 0.5, 0.1424], ["Al", "4b", 0, 0.5, 0.3561]], "relaxed_in": "r²SCAN", "starting_structure": "a calculated one from the Open Quantum Materials Database"}, "ground_state": {"method": "r²SCAN", "program": "dft", "energy_above_hull_meV_per_atom": 16, "magnetic_order": "none"}, "notes_on_the_results": {"notes": ["The plasma frequency is 4.39 eV in the ab plane and 2.57 along c, with a root mean square of 3.88. On their own k-mesh, these sums have 0.22 states per eV and atom at the Fermi level.", "The resistivity times λ is 17.1 × 10⁻¹⁶ Ω m² in the ab plane and 45.8 along c, with a harmonic mean of 21.6."]}, "run_times": {"this_property": ["r²SCAN single point with band energies, 2 runs (8 atoms, 400 k-points): 13 s (bands at 65 k-points) and 20 s (bands at 161 k-points) on 4 vCPUs (AMD EPYC).", "r²SCAN single point with band energies, 3 runs (8 atoms, 400 k-points): from 8 s (bands at 387 k-points) to 11 s (bands at 320 k-points) on 16 vCPUs (AMD EPYC), summing to 30 s.", "BoltzTraP2, band interpolation and Boltzmann transport, 3 runs (8 atoms, 4 bands): from 6 s (65 irreducible k-points) to 7 s (387 irreducible k-points) on 4 vCPUs (AMD EPYC), summing to 19 s.", "Together these used 11 vCPU-minutes."]}}